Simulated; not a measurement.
{"stack_from_the_bottom_up": "Mo(110) | Ir(111), in a second orientation", "subject": "The electrical resistance and the adhesion of a clean, sharp join of two conductors, as at the floor of a via in a chip's wiring.", "series": ["Sharp joins of Ir and Mo (what changes is their faces or their orientation, and with those the strains of the match)"], "method": {"structure": "Plane-wave PAW r²SCAN in our DFT code, at 0 K, with a smooth cutoff centred on 570 eV and no spin–orbit coupling. The slab has 115 atoms and 77 Å², with vacuum beyond it and a dipole correction. Its crystals share one plane lattice, at which each bulk was relaxed along the normal. Each lead's outer planes keep that bulk's spacing, and the upper ones move as one block. The rest was relaxed with 12 k-points in the plane and 0.2 eV of Gaussian smearing, without spin.", "search": "The learned potentials PET-MAD-XS and PET-MAD proposed forms, in 360 relaxations and short anneals. Those varied each crystal's translation and twin, and the number of each lead's atoms at its face (by whole formula units), which come from or go to its bulk. 2 of 2 independent searches ended within 0.01 J/m² of PET-MAD's lowest. r²SCAN relaxed 7 forms, and the lowest that kept both leads' crystals whole is given. The faces, their terminations and orientation, and the repeat were chosen, and not searched. The interfaces were kept sharp, so mixing and reaction weren't tried.", "resistance": "Landauer transmission at zero bias between two semi-infinite perfect crystals, from plane-wave PAW DFT in our DFT code, in r²SCAN, PBEsol, LAK (the meta-GGA of Lebeda, Aschebrock and Kümmel) and PBEsol+SOC (with spin–orbit coupling), all on one structure. The junction's potential comes from a slab of 230 atoms, with about 15 Å or more of each crystal, k-points that span 38 Å or more, a Gaussian smearing of 0.1 eV and no search for lower electronic states. Each crystal's potential comes from a bulk run of its own. The plane waves fade out smoothly around 570 eV in r²SCAN, 330 eV in PBEsol, 570 eV in LAK and 330 eV in PBEsol+SOC. The conductance per area, G, is averaged over the electrons' energies at 300 K, with the atoms at rest, and is summed over 62 inequivalent k-points in r²SCAN, on a fixed mesh of 12×10. With G₁ and G₂ the perfect crystals' ballistic conductances, the specific resistance is 1/G − (1/G₁ + 1/G₂)/2, a formula that takes the arriving electrons' directions to be randomised. 1 fΩ m² is 10⁻¹⁵ Ω m².", "adhesion": "The work of adhesion parts two materials. A bare lead is left with a perfect, pure face, for which any atoms come from or go to its bulk. Each half keeps the stack's plane lattice, and was shaken and relaxed by r²SCAN, with no search for reconstructions. The energies are single points with 24 k-points and 0.15 eV of smearing, extrapolated to none, each with a search for lower electronic states, which tries other magnetic orders in r²SCAN only. PBEsol and RPBE use r²SCAN's structures, scaled evenly to their own mean volume of the two leads."}, "checks_and_errors": {"resistance": "This method missed its lab check. On sharp joins of 27 pairs of elemental metals, the main method differed from the resistances measured in cold, mostly sputtered multilayers by a factor of 1.8 on average, with 16 too high, and several off by over threefold. A magnet counted by a quarter of the sum of its two spins' resistances. Without the 4 pairs that mix most in those samples the mean factor was 1.6. Where two pairs' measurements differ by over 75%, it ordered them rightly 83% of the time. Through a layer of h-BN it was many orders of magnitude under the one measurement, whose transferred sheet may not have been in clean contact. We found no usable measurement for a conducting liner, a residue or a compound's join. As a second code, SIESTA with TBtrans repeated 88 of our smaller junctions in PBEsol, on the same structures and by the same formula. Of those, 53 had a liner or residue, and 81 were drawn at random. It gave no result on 2 more. It hadn't finished 2 more. Our DFT code's whole resistance differed from SIESTA's by a median 1.9%, and by at most 17%.", "adhesion": "Works of adhesion missed our lab check, on 12 similar pairs, nearly all with Cu. Clean cells at 0 K differed from the measurements, most of which were made hot, by 99% of their size on average (10 too high).", "our_tests_of_these_stacks": "In 12 stacks, longer leads with refined k-points moved the resistance by under 4%, but by 9% through graphene. In eight, denser k-points moved the work by under 1%. Relaxing 4 Å more of each lead moved the work by up to 3%, and the resistance by up to 4% in six joins and by 5, 9 and 21% through three crystalline films. In 12 joins drawn at random, a search of twice the effort from another seed found a form over 0.01 J/m² lower once, by 0.02 J/m². Another orientation can change both values far more.", "limits": "A real join is often rough, mixed or contaminated. A small repeat has no widely spaced misfit dislocations, and fixes the crystals' orientation and strain."}, "layers_in_r²SCAN": {"lower Mo": {"crystal": "bcc", "surface_cells": 11, "principal_strains_in_the_plane_percent": [1.5, -1.7], "strain_along_the_normal_percent": 0.0}, "upper Ir": {"crystal": "fcc", "surface_cells": 12, "principal_strains_in_the_plane_percent": [1.8, -1.5], "strain_along_the_normal_percent": -0.1, "least_angle_between_its_closest_rows_and_those_of_the_crystal_below_deg": 13}, "atoms_added_to_the_lower_and_the_upper_lead's_perfect_face": [0, 0]}, "resistance": {"by_method": {"r²SCAN": {"specific_resistance_fOhm_m2": 0.992, "conductance_per_fOhm_m2": 0.5938, "perfect_crystal's_ballistic_conductance_per_fOhm_m2": {"lower Mo": 1.17, "upper Ir": 1.9}, "percent_of_channels_reflected": {"lower Mo": 49.2, "upper Ir": 68.7}, "percent_that_must_reflect_for_want_of_a_channel_at_the_same_wavevector_of_this_cell": {"lower Mo": 0.0, "upper Ir": 38.0}, "change_in_the_resistance_on_every_other_k_point_percent": 2.0}, "PBEsol": {"specific_resistance_fOhm_m2": 0.925, "conductance_per_fOhm_m2": 0.6244, "perfect_crystal's_ballistic_conductance_per_fOhm_m2": {"lower Mo": 1.2, "upper Ir": 1.92}, "percent_of_channels_reflected": {"lower Mo": 48.0, "upper Ir": 67.4}, "percent_that_must_reflect_for_want_of_a_channel_at_the_same_wavevector_of_this_cell": {"lower Mo": 0.0, "upper Ir": 37.0}, "change_in_the_resistance_on_every_other_k_point_percent": 1.8}, "LAK": {"specific_resistance_fOhm_m2": 1.07, "conductance_per_fOhm_m2": 0.5594, "perfect_crystal's_ballistic_conductance_per_fOhm_m2": {"lower Mo": 1.12, "upper Ir": 1.86}, "percent_of_channels_reflected": {"lower Mo": 50.1, "upper Ir": 69.9}, "percent_that_must_reflect_for_want_of_a_channel_at_the_same_wavevector_of_this_cell": {"lower Mo": 0.0, "upper Ir": 40.0}, "change_in_the_resistance_on_every_other_k_point_percent": 1.0}, "PBEsol+SOC": {"specific_resistance_fOhm_m2": 0.961, "conductance_per_fOhm_m2": 0.6027, "perfect_crystal's_ballistic_conductance_per_fOhm_m2": {"lower Mo": 1.19, "upper Ir": 1.81}, "percent_of_channels_reflected": {"lower Mo": 49.2, "upper Ir": 66.7}, "percent_that_must_reflect_for_want_of_a_channel_at_the_same_wavevector_of_this_cell": {"lower Mo": 0.0, "upper Ir": 34.0}, "change_in_the_resistance_on_every_other_k_point_percent": 1.6}}, "range_across_methods_as_percent_of_their_mean": 15.0, "what_it_adds_to_a_via_of_10_by_10_nm_in_r²SCAN_ohm": 9.92, "specific_resistance_if_the_join_scattered_every_electron_at_random_from_r²SCAN's_leads_fOhm_m2": 0.692}, "adhesion": {"lower Mo | upper Ir": {"work_of_adhesion_J_m2": {"r²SCAN": 5.17, "PBEsol": 5.4, "RPBE": 4.39}, "work_functions_of_the_parted_faces_in_r²SCAN_eV": {"lower half": 4.54, "upper half": 5.56}}}, "the_last_work_in_two_codes_by_r²SCAN_on_the_relaxation's_k_points_J_m2": {"VASP": 5.19, "our DFT code": 5.18}, "with_copper_for_comparison": {"Cu(111) | Mo(110)": {"specific_resistance_fOhm_m2": {"r²SCAN": 1.46, "PBEsol": 1.39, "LAK": 1.53}, "work_of_adhesion_J_m2": {"r²SCAN": 3.58, "PBEsol": 3.82, "RPBE": 2.85}}, "Cu(111) | Ir(111)": {"specific_resistance_fOhm_m2": {"r²SCAN": 0.486, "PBEsol": 0.488, "LAK": 0.503, "PBEsol+SOC": 0.496}, "work_of_adhesion_J_m2": {"r²SCAN": 3.39, "PBEsol": 3.57, "RPBE": 2.62}}}, "bonds_and_charges_in_r²SCAN": {"lower Mo | upper Ir": {"spacing_of_the_two_first_layers_A": 2.29, "their_ranges_of_heights_A": [0.13, 0.2], "pairs_of_the_two_materials": {"Mo-Ir": {"shortest_A": 2.48, "within_3.43_A": {"per_nm2": 45.4, "mean_A": 2.87}}}, "atoms_at_the_interface": {"lower Mo": {"Mo": {"atoms": 11, "mean_bader_charge_e": 0.32}}, "upper Ir": {"Ir": {"atoms": 12, "mean_bader_charge_e": -0.31}}}}, "the leads' deeper relaxed planes": {"lower Mo": {"Mo": {"atoms": 22, "mean_bader_charge_e": 0.02}}, "upper Ir": {"Ir": {"atoms": 24, "mean_bader_charge_e": 0.0}}}, "net_bader_charge_e_per_nm2": {"lower Mo": 4.9, "upper Ir": -4.9}}, "structure": {"about": "The relaxed slab. Its first 22 atoms and its next 24 are perfect crystal, which the lower and the upper lead continue.", "cell_A": [[8.1712, 0.0, 0.0], [0.3032, 9.4256, 0.0], [0.0, 0.0, 34.0]], "atoms_A": [["Mo", 5.998, 1.714, 8.728], ["Mo", 6.823, 4.284, 8.728], ["Mo", 7.649, 6.855, 8.728], ["Mo", 0.0, 0.0, 8.728], ["Mo", 0.826, 2.571, 8.728], ["Mo", 1.651, 5.141, 8.728], ["Mo", 2.477, 7.712, 8.728], ["Mo", 2.999, 0.857, 8.728], ["Mo", 3.824, 3.427, 8.728], ["Mo", 4.65, 5.998, 8.728], ["Mo", 5.476, 8.569, 8.728], ["Mo", 7.497, 2.142, 6.5], ["Mo", 0.152, 4.713, 6.5], ["Mo", 0.977, 7.283, 6.5], ["Mo", 1.499, 0.428, 6.5], ["Mo", 2.325, 2.999, 6.5], ["Mo", 3.151, 5.57, 6.5], ["Mo", 3.976, 8.14, 6.5], ["Mo", 4.498, 1.285, 6.5], ["Mo", 5.324, 3.856, 6.5], ["Mo", 6.149, 6.427, 6.5], ["Mo", 6.975, 8.997, 6.5], ["Ir", 4.501, 3.535, 24.371], ["Ir", 1.777, 3.535, 24.371], ["Ir", 7.225, 3.535, 24.371], ["Ir", 5.939, 5.892, 24.371], ["Ir", 3.215, 5.892, 24.371], ["Ir", 0.491, 5.892, 24.371], ["Ir", 7.376, 8.248, 24.371], ["Ir", 4.652, 8.248, 24.371], ["Ir", 1.929, 8.248, 24.371], ["Ir", 0.339, 1.179, 24.371], ["Ir", 5.787, 1.179, 24.371], ["Ir", 3.063, 1.179, 24.371], ["Ir", 5.875, 4.321, 26.589], ["Ir", 3.152, 4.321, 26.589], ["Ir", 0.428, 4.321, 26.589], ["Ir", 7.313, 6.677, 26.589], ["Ir", 4.589, 6.677, 26.589], ["Ir", 1.866, 6.677, 26.589], ["Ir", 0.579, 9.034, 26.589], ["Ir", 6.027, 9.034, 26.589], ["Ir", 3.303, 9.034, 26.589], ["Ir", 1.714, 1.964, 26.589], ["Ir", 7.161, 1.964, 26.589], ["Ir", 4.438, 1.964, 26.589], ["Mo", 1.49, 0.435, 15.414], ["Mo", 2.414, 2.941, 15.376], ["Mo", 3.149, 5.493, 15.356], ["Mo", 3.807, 8.072, 15.419], ["Mo", 4.51, 1.313, 15.404], ["Mo", 5.503, 3.965, 15.42], ["Mo", 6.15, 6.541, 15.387], ["Mo", 6.894, 9.062, 15.357], ["Mo", 7.501, 2.093, 15.435], ["Mo", 0.229, 4.639, 15.484], ["Mo", 0.879, 7.282, 15.456], ["Mo", 2.997, 0.832, 13.167], ["Mo", 3.86, 3.411, 13.179], ["Mo", 4.649, 6.002, 13.19], ["Mo", 5.441, 8.596, 13.182], ["Mo", 6.002, 1.752, 13.165], ["Mo", 6.856, 4.296, 13.177], ["Mo", 7.643, 6.853, 13.178], ["Mo", 8.15, -0.005, 13.178], ["Mo", 0.846, 2.563, 13.183], ["Mo", 1.653, 5.132, 13.18], ["Mo", 2.445, 7.701, 13.173], ["Mo", 4.499, 1.286, 10.949], ["Mo", 5.329, 3.869, 10.949], ["Mo", 6.15, 6.437, 10.963], ["Mo", 6.972, 9.003, 10.959], ["Mo", 7.498, 2.141, 10.957], ["Mo", 0.157, 4.708, 10.959], ["Mo", 0.973, 7.284, 10.958], ["Mo", 1.501, 0.429, 10.953], ["Mo", 2.329, 2.995, 10.957], ["Mo", 3.151, 5.561, 10.963], ["Mo", 3.97, 8.131, 10.948], ["Ir", 0.394, 1.175, 17.726], ["Ir", 5.883, 1.173, 17.628], ["Ir", 3.052, 1.166, 17.596], ["Ir", 1.748, 3.571, 17.746], ["Ir", 7.226, 3.55, 17.664], ["Ir", 4.425, 3.492, 17.661], ["Ir", 3.268, 5.957, 17.792], ["Ir", 0.544, 5.919, 17.76], ["Ir", 5.933, 5.819, 17.771], ["Ir", 4.794, 8.253, 17.718], ["Ir", 1.994, 8.259, 17.639], ["Ir", 7.484, 8.201, 17.697], ["Ir", 1.746, 1.97, 19.937], ["Ir", 7.192, 1.973, 19.967], ["Ir", 4.48, 1.964, 19.926], ["Ir", 3.171, 4.321, 19.949], ["Ir", 0.441, 4.316, 19.995], ["Ir", 5.889, 4.291, 19.968], ["Ir", 4.654, 6.699, 19.97], ["Ir", 1.917, 6.681, 19.991], ["Ir", 7.354, 6.663, 19.957], ["Ir", 6.097, 9.057, 19.953], ["Ir", 3.373, 9.043, 19.933], ["Ir", 0.636, 9.04, 19.947], ["Ir", 3.129, 2.747, 22.168], ["Ir", 0.408, 2.748, 22.18], ["Ir", 5.842, 2.742, 22.181], ["Ir", 4.558, 5.106, 22.176], ["Ir", 1.838, 5.109, 22.182], ["Ir", 7.276, 5.106, 22.184], ["Ir", 6.014, 7.473, 22.179], ["Ir", 3.291, 7.475, 22.179], ["Ir", 0.561, 7.467, 22.179], ["Ir", 7.158, 0.401, 22.176], ["Ir", 4.425, 0.398, 22.169], ["Ir", 1.704, 0.396, 22.166]]}, "run_times": ["r²SCAN relaxation of a bulk crystal, in our DFT code, 2 runs (1 atoms): 5 to 6 s each on 8 vCPUs (AMD EPYC).", "r²SCAN relaxation of the bulk crystals on their common plane lattice, in our DFT code (1 atoms): 45 s on 16 vCPUs (AMD EPYC).", "search for the stack's forms with the learned potentials PET-MAD-XS and PET-MAD, 2 runs (115 atoms): 344 to 356 s each on 16 vCPUs (AMD EPYC, Intel Xeon).", "r²SCAN relaxation of the stack, in our DFT code, 7 runs (114 to 116 atoms): 862 to 3,777 s each on 16 vCPUs (AMD EPYC, Intel Xeon).", "r²SCAN single point of a strained bulk crystal, in our DFT code, 2 runs (1 atoms): 65 to 322 s each on 16 vCPUs (AMD EPYC, Intel Xeon).", "r²SCAN single point, in our DFT code (115 atoms): 91 s on one H100.", "r²SCAN relaxation of one of the parted halves, in our DFT code, 2 runs (55 to 60 atoms): 132 to 710 s each on 16 vCPUs (AMD EPYC, Intel Xeon).", "r²SCAN single point, in our DFT code, 2 runs (55 to 60 atoms): 888 to 3,840 s each on 16 vCPUs (AMD EPYC).", "PBEsol relaxation of a bulk crystal, in our DFT code, 2 runs (1 atoms): 5 to 7 s each on 8 vCPUs (AMD EPYC).", "PBEsol single point, in our DFT code, 2 runs (55 to 60 atoms): 778 to 1,217 s each on 16 vCPUs (Intel Xeon).", "RPBE relaxation of a bulk crystal, in our DFT code, 2 runs (1 atoms): 5 to 7 s each on 8 vCPUs (AMD EPYC).", "RPBE single point, in our DFT code, 2 runs (55 to 60 atoms): 429 to 450 s each on 16 vCPUs (AMD EPYC, AMD EPYC 9R45).", "PBEsol single point, in our DFT code (115 atoms): 47 s on one H100.", "RPBE single point, in our DFT code (115 atoms): 53 s on one H100.", "r²SCAN transmission in our DFT code (230 atoms): 160 s on one H100.", "PBEsol transmission in our DFT code (230 atoms): 100 s on one H100.", "LAK transmission in our DFT code (230 atoms): 159 s on one H100.", "PBEsol+SOC transmission in our DFT code (230 atoms): 579 s on one H100."]}